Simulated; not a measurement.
{"formula": "GeCPH6Cl3", "space_group": "P1", "property": "refractive index and optical absorption", "method": {"name": "r²SCAN+rVV10 by independent particles, moved to HSE06's gap, without excitons, local fields, phonons or spin–orbit coupling", "program": "dft", "known_error": "In our tests on three crystals of molecules or rare-gas atoms the refractive index was 6 to 9% too high, partly because their relaxed cells are denser than the measured ones."}, "notes": ["The onsets rest on HSE06's gap, which is too narrow in such crystals, and leave out excitons, which lower a real edge and so take back much of that error, or reverse it. In our two tests, that gap lay 0.3 and 0.4 eV above the measured edge of absorption.", "If this is a halide perovskite, its gap with the coupling is far too narrow: in our tests by 0.5 eV with germanium, and in static cubic cells by 1.1 to 2.1 with tin and 1.5 with lead.", "Coordinates of k are in the reciprocal axes of the conventional cell.", "The remaining notes are on the crystal's structure and ground state.", "In a crystal of molecules, the gap in r²SCAN+rVV10 was typically 35 to 45% narrower than by G₀W₀ in our tests."], "caution": "The crystal's structure or ground state is in some doubt; see the notes after the results.", "structure": {"cell": {"a": 5.757, "b": 5.654, "c": 5.698, "alpha": 79.21, "beta": 81.16, "gamma": 81.31}, "sites": [["Ge", "1a", 0, 0, 0], ["C", "1a", 0.4468, 0.356, 0.3397], ["P", "1a", 0.5377, 0.5224, 0.5375], ["H", "1a", 0.3681, 0.5373, 0.7403], ["H", "1a", 0.2782, 0.447, 0.2839], ["H", "1a", 0.5685, 0.7587, 0.4241], ["H", "1a", 0.4247, 0.1737, 0.4351], ["H", "1a", 0.5805, 0.3509, 0.1827], ["H", "1a", 0.7534, 0.4163, 0.6182], ["Cl", "1a", 0.4121, 0.9684, 0.9216], ["Cl", "1a", 0.9953, 0.9514, 0.4163], ["Cl", "1a", 0.9698, 0.5881, 1.0076]], "relaxed_in": "r²SCAN+rVV10", "starting_structure": "a calculated one from the Alexandria database"}, "values": {"refractive_index_at_long_wavelengths": 1.86, "electronic_permittivity": 3.47, "refractive_index_at_589_nm": 1.92, "refractive_index_at_589_nm_by_polarisation": {"at 46° from a": 1.88, "at 48° from c": 1.91, "at 29° from b": 1.96}, "birefringence_at_long_wavelengths": 0.075, "birefringence_at_589_nm": 0.088, "abbe_number": 21, "onset_of_direct_absorption_at_1_per_μm_eV": 4.05, "onset_above_band_gap_eV": 0.06, "onset_of_direct_absorption_at_10_per_μm_eV": 4.27, "direct_absorption_at_589_nm_per_μm": 0, "efficiency_of_an_ideal_solar_cell_0.5_μm_thick_by_direct_absorption_percent": 0.0}, "ground_state": {"method": "r²SCAN+rVV10", "program": "dft", "energy_above_hull_meV_per_atom": 0, "magnetic_order": "none"}, "notes_on_the_results": {"notes": ["Every transition is moved up by 0.57 eV, which makes the least direct gap 4.05 eV, as in HSE06. The band gap in HSE06 is 4.00 eV, and without phonons nothing is absorbed between the two.", "The transition across r²SCAN+rVV10's least direct gap, at a point near k = (0.56, 0.49, 0.44), is allowed: its Kane energy 2|p|²/m is 1.83 eV, as a mean over polarisations.", "Some polarisation reaches 1 per μm at 4.05 eV, and at 4.14 eV all of them do, a spread of 0.08 eV. The first polarisation lies at 46° from b and the last at 29° from a, 85° apart.", "Up to 11 eV, the mean ε₂, smoothed by 0.1 eV, has peaks of 2.7 at 4.8 eV and 4.1 at 7.7 eV.", "The remaining notes are on the crystal's structure and ground state.", "The crystal's relaxation moved far from the starting structure."]}, "run_times": {"this_property": ["HSE06 single point with band energies (12 atoms, 36 k-points, bands at 6 k-points): 22 s on 16 vCPUs (Intel Xeon).", "r²SCAN+rVV10 single point with independent-particle optics (12 atoms, 96 k-points, 63 bands, k·p interpolation between the k-points): 96 s on 4 vCPUs (Intel Xeon).", "r²SCAN+rVV10 single point with independent-particle optics (12 atoms, 96 k-points, 1 k-point for the optics, 20 empty bands): 15 s on 16 vCPUs (Intel Xeon).", "Together these used 16 vCPU-minutes."]}}